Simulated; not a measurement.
{"material": "amorphous Al₀.₅Ti₀.₅O₁.₀₇N₀.₄₆ on Ge₇Sn", "family": "amorphous insulators on silicon, germanium and other cubic channels", "design": {"channel": "Ge7Sn", "host": "Al", "guest": "Ti", "share": 0.5, "nitrogen": 0.3}, "what": "band alignment of amorphous Al₀.₅Ti₀.₅O₁.₀₇N₀.₄₆ and Ge₇Sn(001), as the mean of 10 stacks", "method": "A stack is periodic, with two abrupt interfaces on Ge₇Sn(001), and has no native oxide, interlayer, hydrogen or fixed charge. The insulator has just enough extra anions to take the electrons of the faces' cut bonds. The channel is an unstrained, ordered cell of eight atoms, and not a random alloy. The insulator was melted and quenched between the faces by the learned potential PET-MAD, with every mass set to 25 u, under restraints that keep the channel whole, its back bonds free of anions, the anions apart and the film unpolarised. Then r²SCAN relaxed it for up to about eight steps at one k-point, with the channel's inner planes held, and lined up the two sides by the potentials at their atoms. The insulator's edges are medians over 6 cells of the glass alone, which PET-MAD quenched and r²SCAN relaxed. They are from PBE0 with 1/ε∞ of exact exchange, in one snapshot of PET-MAD's zero-point and 300 K vibrations. The channel's edges are HSE06's at r²SCAN's lattice, with the valence edge raised as spin–orbit coupling raises r²SCAN's. The code is our DFT code, but for the channel's lattice and spin–orbit shift and the glass's ε∞, which are VASP's. The optical permittivity is from r²SCAN in VASP.", "check_against_measurements": {"summary": "This method failed its check, against internal photoemission from one group on 12 channels and photoemission from seven groups on silicon. Between channels, a change in the insulator's conduction edge over the channel's valence edge was 0.68 eV off (root mean square), where 0.5 was allowed and predicting no change gives 0.70. A change of insulator was 0.69 eV off for electrons, against 0.64, and 0.87 for holes, against 0.92. Without silica, both were about twice as far off as predicting no change. Against internal photoemission, the conduction edges of insulators other than silica lay 0.5 eV too low on silicon, on average, and 0.5 eV too high on germanium. Barriers for holes were 0.7 eV too high on average, and Al₂O₃'s and HfO₂'s on silicon 0.9 to 2.3 eV too high. Nine of the alloy channels weren't compared, SiGe among them. The channel's gap, which the barrier for electrons subtracts, is unchecked, as are the density, the permittivity and the bonds.", "properties": {}}, "caveats": ["The potential feels no long-range field, and it sets where the ions near the interface end up, and so the interface's dipole. Melting eight pairs again in r²SCAN moved their mean barriers by up to 0.7 eV, and the standard errors leave that out.", "A stack has a gap if r²SCAN gives it over 0.3 eV at its one k-point. The others are averaged in, and the mean is unsound if they are the majority.", "By our own rule, a cell is partly crystallised if its cations' strongest Bragg peak is over half a perfect crystal's. Glassy ones have 0.15 to 0.4 of it, and some lie between.", "The hybrid's gaps of these glasses can miss those of real films by about 2 eV either way. Silica's is 9.9 eV against a measured 8.9 (Afanas'ev and Stesmans, 2000)."], "caution": "Some of these results are doubtful; see the notes after them.", "against_photoemission": "This very pair wasn't compared. In the check's Al₂O₃ on Ge₇Sn, the insulator's conduction edge over the channel's valence edge is within 0.1 eV of one group's measured value, and the barrier for holes is 0.97 eV above what follows from that group's gap of the insulator. Nitrogen moves the valence edge, and this design may miss by another amount.", "percent_of_stacks_with_a_gap": 40.0, "channel_gap_ev": 0.019, "values": {"electron_barrier_ev": null, "hole_barrier_ev": null, "insulator_gap_ev": 4.098, "density_g_cm3": 3.315, "optical_permittivity": 4.625}, "standard_errors_of_sampling": {"electron_barrier_ev": 0.154, "hole_barrier_ev": 0.144, "insulator_gap_ev": 0.079, "density_g_cm3": 0.04, "optical_permittivity": 0.082}, "standard_deviation_between_stacks_ev": 0.422, "with_the_glass_edges_from": {"r2scan": {"electron_barrier_ev": null, "hole_barrier_ev": null}, "hse06": {"electron_barrier_ev": null, "hole_barrier_ev": null}, "dielectric_dependent_pbe0_at_rest": {"electron_barrier_ev": null, "hole_barrier_ev": null}}, "partly_crystallised_but_counted_with_the_rest": {"stacks": "0 of 10", "cells_of_the_glass": "0 of 6"}, "definitions": "The barrier for holes is the channel's valence edge less the insulator's, and that for electrons is the insulator's conduction edge less the channel's. By our own rule, the glass's valence edge passes over one filled level for every 20 anions, which in oxides usually puts it 0.2 to 0.7 eV under the highest, and with nitrogen can put it further. Its conduction edge passes over up to as many empty levels that are spread over fewer than ten atoms.", "notes_on_the_results": {"caveats": ["The channel has next to no gap in this calculation, and any that the real one has would lower the barrier for electrons."], "why_null": "Most of this design's stacks have no gap, so charge can cross their interfaces and pin the line-up. The mean barriers are left null, as are those of each stack with no gap."}, "run_times": ["r²SCAN and HSE06 on the channel's crystal in our DFT code (8 atoms): 55 s on 16 vCPUs (Intel Xeon).", "melt, quench and vibrations of the glass with PET-MAD, 6 runs (116 atoms): 3,328 to 3,561 s each on 4 vCPUs (AMD EPYC).", "r²SCAN relaxation of the glass in our DFT code, 6 runs (116 atoms): 139 to 421 s each on 16 vCPUs (AMD EPYC, Intel Xeon).", "levels of the glass in our DFT code, once with HSE06 and twice with dielectric-dependent PBE0, 6 runs (116 atoms): 267 to 682 s each on 16 vCPUs (AMD EPYC, Intel Xeon).", "melt and quench of the insulator on the channel with PET-MAD, 10 runs (253 atoms): 645 to 1,975 s each on 16 vCPUs (AMD EPYC, Intel Xeon).", "r²SCAN relaxation of the stack in our DFT code, 10 runs (253 atoms): 251 to 527 s each on 16 vCPUs (AMD EPYC, Intel Xeon)."]}